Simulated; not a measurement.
{"formula": "Zn5Te4S", "space_group": "Imm2", "property": "surface energy and band edges", "of": {"face": "(0 1 0)", "termination": "Zn, with Te at 0.12 Å, Te at 2.22 Å, Zn at 2.36 Å and ZnS at 4.23 Å beneath it as cut"}, "method": {"name": "r²SCAN+rVV10 on a slab, with HSE06 for the band edges that are marked so", "program": "dft", "known_error": "In our tests on ten faces, ionisation energies were on average 0.4 eV off in HSE06 and 0.8 in r²SCAN, and up to 1.1 and 1.7 too low (MgO), and seven faces' affinities 0.3 and 0.4 eV off on average, and up to 0.9 and 1.2; the surface energy is untested."}, "notes": ["The cut breaks 8.1 Zn–Te (2.61 Å) bonds per nm², for the two new faces together.", "The slab is bare and stoichiometric. A learned potential (PET-OMat) chose its cut and starting positions, from which r²SCAN+rVV10 relaxed it, with its middle held. A reconstruction may have been missed.", "The remaining notes are on the crystal's structure and ground state.", "The gap in r²SCAN+rVV10 is typically 20 to 30% too narrow, by our tests.", "With spin–orbit coupling a gap in r²SCAN+rVV10 is usually too narrow, so it needn't be nearer the real one than the gap without."], "values": {"surface_energy_J_per_m2": 0.49, "ionisation_energy_eV": 5.17, "electron_affinity_eV": 3.7, "ionisation_energy_hse06_eV": 5.42, "electron_affinity_hse06_eV": 3.45, "gap_at_face_eV": 1.47, "tensile_surface_stress_averaged_over_directions_N_per_m": 0.4, "outer_atoms_move_out_from_slab_middle_A": {"Zn": -0.53}}, "structure": {"cell": {"a": 4.204, "b": 21.059, "c": 5.909}, "sites": [["Zn", "2a", 0, 0, 0], ["Zn", "4d", 0, 0.2007, 0.0522], ["Zn", "4d", 0, 0.4113, 0.0535], ["Te", "4d", 0, 0.0953, 0.2894], ["Te", "4d", 0, 0.3048, 0.2916], ["S", "2b", 0, 0.5, 0.2928]], "relaxed_in": "r²SCAN+rVV10", "starting_structure": "a calculated one, made by putting other elements into a structure from the Materials Project or the Crystallography Open Database and relaxing it with the learned potential PET-OMat", "slab": {"atoms": 20, "thickness_A": 21.1, "surface_cell": {"a": 4.2, "b": 5.91, "gamma": 90.0}}}, "ground_state": {"method": "r²SCAN+rVV10", "program": "dft", "energy_above_hull_meV_per_atom": 30, "magnetic_order": "none"}, "notes_on_the_results": {"notes": ["The values leave out spin–orbit coupling, which takes the crystal's gap from 1.47 to 1.31 eV, and can move both band edges.", "Another cut of this face gives 0.43 J/m², as the mean of its two sides."]}, "run_times": {"this_property": ["The learned potential PET-OMat, first guess at the structure, which DFT may not use (10 atoms): 9 s on 4 vCPUs (Intel Xeon).", "The learned potential PET-OMat, screening and relaxations of candidate slabs, 3 runs (at most 128 atoms): from 31 s (1 face) to 4.4 min (14 faces) on 16 vCPUs (AMD EPYC), summing to 6.5 min.", "r²SCAN+rVV10 single point, 7 runs (cell with vacuum): from 16 s (20 atoms, 20 k-points) to 62 s (80 atoms, 4 k-points) on 16 vCPUs (Intel Xeon), summing to 4.0 min.", "r²SCAN+rVV10 single point, 10 runs: from 11 s (10 atoms, 48 k-points) to 65 s (50 atoms, 4 k-points, cell with vacuum) on 4 vCPUs, summing to 5.0 min.", "r²SCAN+rVV10 relaxation in a fixed cell, 2 runs (10 atoms, 12 k-points, cell with vacuum, 4 steps): 20 to 29 s each on 4 vCPUs (Intel Xeon).", "r²SCAN+rVV10 relaxation in a fixed cell, 6 runs (cell with vacuum): from 17 s (20 atoms, 12 k-points, 4 steps) to 1.8 min (80 atoms, 4 k-points, 4 steps) on 16 vCPUs, summing to 5.5 min.", "r²SCAN+rVV10 single point with band energies, 4 runs (cell with vacuum): from 27 s (20 atoms, 20 k-points, bands at 33 k-points) to 7.8 min (80 atoms, 4 k-points, bands at 14 k-points) on 16 vCPUs (Intel Xeon), summing to 12 min.", "r²SCAN+rVV10 single point with band energies, 2 runs (10 atoms, bands at 1 k-point): 12 s (25 k-points) and 18 s (64 k-points) on 4 vCPUs (Intel Xeon).", "HSE06 single point with band energies (10 atoms, 64 k-points, bands at 1 k-point): 25 s on 16 vCPUs (AMD EPYC).", "HSE06 single point, 4 runs (cell with vacuum): from 13 s (10 atoms, 9 k-points) to 6.0 min (50 atoms, 3 k-points) on 16 vCPUs (Intel Xeon), summing to 9.4 min.", "Together these used 10 vCPU-hours.", "These runs were for 4 cuts of its faces together."]}}